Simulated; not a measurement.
{"formula": "Li3In(BO3)2", "space_group": "P2_1/c", "property": "relaxed structure and formation energy", "method": {"name": "r²SCAN", "program": "dft", "known_error": "On oxides and halides in our tests, it missed measured formation enthalpies by 0.07 eV per atom and volumes by 1% on average. Its competing phases and elements may have used any of our builds. Put on one zero, their energies agreed within 0.13 meV per atom in nine of ten, but about one magnetic run in fifty ended in another state."}, "notes": ["A learned potential took the relaxation's first steps, and DFT finished it. No distortion of lower symmetry was looked for, except any that an order of spins or orbitals brings, so the crystal may be unstable against one.", "The hull is built from a list of measured and predicted phases of these elements, in the same method. Most of those were relaxed by a learned potential and then loosely by DFT, which in a few left the potential's cell as it was.", "A label such as Li1 counts that element's sites, in the structure's order.", "Our list of phases has no other structure of this formula, so none was compared.", "The gap in r²SCAN is typically 20 to 30% too narrow, by our tests."], "values": {"formation_energy_eV_per_atom": -2.368, "energy_above_hull_meV_per_atom": 5, "cohesive_energy_eV_per_atom": 5.41, "band_gap_eV": 4.27, "gap_is_direct": true, "least_direct_gap_eV": 4.27, "density_g_per_cm3": 3.6, "volume_Å3_per_atom": 9.72, "magnetic_order": "none", "dimensions_of_bonding": 3, "is_polar": false, "nearest_neighbours_Å": {"B–O": 1.37, "Li–O": 1.85, "In–O": 2.05}, "neighbours": {"Li1 and Li3": "4 O at 1.85 to 2.14 Å [LiO₄ tetrahedron, uneven bonds, angles 96 to 120°; more O from 2.78 Å]", "Li2": "5 O at 2.01 to 2.33 Å [LiO₅ trigonal bipyramid]", "In": "5 O at 2.05 to 2.19 Å [InO₅ trigonal bipyramid]", "B1 and B2": "3 O at 1.37 to 1.39 Å", "O1": "1 B at 1.39 Å, 2 Li at 1.94 and 2.33 Å and 1 In at 2.10 Å", "O2, O4 and O6": "1 B at 1.38 to 1.39 Å, 2 Li at 1.89 to 2.12 Å and 1 In at 2.08 to 2.19 Å", "O3": "1 B at 1.37 Å and 4 Li at 1.93 to 2.14 Å", "O5": "1 B at 1.37 Å, 1 Li at 1.85 Å and 1 In at 2.05 Å"}, "shortest_distances_of_other_pairs_Å": {"Li–Li": 2.58, "Li–In": 3.04}, "lowest_mixture_of_other_formulas": [{"formula": "LiBO2", "space_group": "I-42d", "share_of_atoms": 0.5, "formation_energy_eV_per_atom": -2.562, "structure_is_from": "the Materials Project"}, {"formula": "Li3BO3", "space_group": "P2_1/c", "share_of_atoms": 0.292, "formation_energy_eV_per_atom": -2.42, "structure_is_from": "the Materials Project"}, {"formula": "In2O3", "space_group": "Ia-3", "share_of_atoms": 0.208, "formation_energy_eV_per_atom": -1.851, "structure_is_from": "the Materials Project"}], "energy_above_that_mixture_meV_per_atom": 5}, "measured": ["Measured at an unlisted temperature: a = 5.168 Å, b = 8.899 Å, c = 11.255 Å and β = 116.22° (Penin et al., Solid State Sciences, 2001; COD 1510719). The relaxed volume is 0.5% larger. In the measured cell, the relaxed fractional coordinates put every atom within 0.11 Å of its measured place.", "Measured: volume 9.67 Å³/atom (diffraction)."], "structure": {"cell": {"a": 5.179, "b": 8.94, "c": 11.277, "beta": 116.64}, "sites": [["Li", "4e", 0.0171, 0.0234, 0.1765], ["Li", "4e", 0.0492, 0.6591, 0.8802], ["Li", "4e", 0.4152, 0.0119, 0.5911], ["In", "4e", 0.4678, 0.6679, 0.6224], ["B", "4e", 0.0456, 0.1731, 0.3805], ["B", "4e", 0.4628, 0.1711, 0.1306], ["O", "4e", 0.1028, 0.185, 0.8468], ["O", "4e", 0.1812, 0.656, 0.0872], ["O", "4e", 0.2061, 0.0514, 0.3815], ["O", "4e", 0.3169, 0.6671, 0.4078], ["O", "4e", 0.3276, 0.0424, 0.1377], ["O", "4e", 0.3745, 0.196, 0.6638]], "relaxed_in": "r²SCAN", "before_relaxation": {"source": "a measured one from the Crystallography Open Database", "space_group": "P2_1/c", "cell": {"a": 5.168, "b": 8.899, "c": 11.255, "beta": 116.22}, "sites": [["Li", "4e", 0.012, 0.025, 0.169], ["Li", "4e", 0.053, 0.654, 0.881], ["Li", "4e", 0.425, 0.015, 0.601], ["In", "4e", 0.475, 0.6739, 0.6234], ["B", "4e", 0.0428, 0.1736, 0.3799], ["B", "4e", 0.464, 0.1681, 0.1311], ["O", "4e", 0.1013, 0.1829, 0.8498], ["O", "4e", 0.1856, 0.6539, 0.0899], ["O", "4e", 0.2056, 0.055, 0.3792], ["O", "4e", 0.3224, 0.6704, 0.4109], ["O", "4e", 0.3389, 0.0374, 0.1388], ["O", "4e", 0.369, 0.2008, 0.6644]]}}, "notes_on_the_results": {"notes": ["Through its 4 O, Li1 shares an edge with 1 Li, and corners with 3 Li (Li–O–Li 92 to 163°), 3 In and 4 B. Through its 5 O, Li2 shares edges with 2 Li and 2 In, and corners with 3 Li (Li–O–Li 92 to 96°) and 5 B. Through its 4 O, Li3 shares edges with 2 Li, and corners with 4 Li (Li–O–Li 94 to 163°), 2 In and 4 B. Through its 5 O, In shares edges with 2 Li, and corners with 5 Li and 5 B. Through its 3 O, B1 shares corners with 8 Li and 2 In. Through its 3 O, B2 shares corners with 5 Li and 3 In.", "The formation energy is relative to bcc Li, tetragonal In, α-rhombohedral B and O₂ molecules.", "The relaxed crystal is itself among the listed phases, one from the Materials Project, and the Materials Project or the COD lists a sample in its space group.", "No moments survive from a start with parallel spins.", "The band gap is direct, at Γ."]}, "run_times": {"relaxation_and_ground_state": ["The learned potential PET-MAD, first guess at the structure, which DFT may not use (48 atoms): 16 s on 4 vCPUs (AMD EPYC).", "r²SCAN single point, 2 runs (48 atoms): 14 s (24 k-points, spin-polarised) and 26 s (90 k-points) on 16 vCPUs (AMD EPYC).", "r²SCAN relaxation (48 atoms, 24 k-points, 5 steps): 14 s on 16 vCPUs (AMD EPYC).", "r²SCAN single point with band energies, 2 runs (48 atoms, 24 k-points): 8 s (bands at 5 k-points) and 59 s (bands at 74 k-points) on 16 vCPUs.", "Together these used 33 vCPU-minutes."]}}